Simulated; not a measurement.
{"formula": "Mg4Pt2InGa", "space_group": "P-6m2", "property": "orbital make-up of the electronic states", "method": {"name": "r²SCAN, with Löwdin's projections of the states", "program": "our DFT code", "known_error": "In our tests on 61 crystals, our DFT code and VASP agreed within 0.05 eV on a centre and 1 point on a share nine times in ten, but another choice of orbitals often changes a share by 10 to 60% of itself, and typically moves a centre by 0.1 eV, or by 0.3 for an early metal's d and 0.7 for a metal's p."}, "notes": ["Our DFT code projects the states on free atoms' orbitals, made orthogonal by Löwdin's method, and our own script averages over energy, so counts and shares are approximate.", "A shell's centre is the mean energy of the middle 80% of its filled states, over all its element's atoms, and its marks are the means around their 10% and 90% points. Its count includes its share of the bonds, so a formally empty shell has one too.", "Energies are from the Fermi level, and states are counted down to −12 eV, or −17 for In 5s, In 5p, Ga 4s and Ga 4p. A shell may have gaps between its marks, so its centre is a mean and needn't be a level. Weight in a distant band can pull a mark far out, and the centre too.", "Densities of states are of both spins, and are converged to about 5%, except beside narrow peaks and in dips. Those at the Fermi level are averaged over about 0.1 eV, so beside a steep edge they take in its tail.", "The rest of the states lies in shells that aren't named, such as most elements' outer s, or in no orbital, as between the atoms. Most metals' empty p shells aren't projected on, so their neighbours' counts and shares take in part of that weight.", "These states are calculated without spin–orbit coupling, which would split In 5p and Pt 5d."], "structure": {"cell": {"a": 4.508, "c": 8.501}, "sites": [["Mg", "2g", 0, 0, 0.3324], ["Mg", "2h", "1/3", "2/3", 0.1723], ["Pt", "1a", 0, 0, 0], ["Pt", "1d", "1/3", "2/3", 0.5], ["In", "1e", "2/3", "1/3", 0], ["Ga", "1f", "2/3", "1/3", 0.5]], "relaxed_in": "r²SCAN", "starting_structure": "a calculated one from the Open Quantum Materials Database"}, "values": {"filled_shells": {"Pt 5d": {"electrons_per_atom": 9.2, "centre_eV": -3.55, "lower_mark_eV": -4.7, "upper_mark_eV": -2.3}, "In 5s": {"electrons_per_atom": 1.4, "centre_eV": -6.08, "lower_mark_eV": -8.4, "upper_mark_eV": -1.5}, "In 5p": {"electrons_per_atom": 3.0, "centre_eV": -3.0, "lower_mark_eV": -6.0, "upper_mark_eV": -0.4}, "Ga 4s": {"electrons_per_atom": 1.5, "centre_eV": -6.47, "lower_mark_eV": -8.5, "upper_mark_eV": -1.7}, "Ga 4p": {"electrons_per_atom": 2.9, "centre_eV": -2.92, "lower_mark_eV": -5.7, "upper_mark_eV": -0.4}}, "states_at_the_fermi_level_per_eV_per_atom": 0.3, "mean_states_per_eV_per_atom_in_ranges_from_the_fermi_level": {"−1.5 to 0 eV": 0.4, "−0.3 to 0 eV": 0.4, "0 to 0.3 eV": 0.25, "0 to 1.5 eV": 0.18}, "shares_at_the_fermi_level_percent": {"In 5p": 25, "Ga 4p": 24, "Pt 5d": 13, "In 5s": 2, "Ga 4s": 2, "the rest": 34}, "states_at_the_fermi_level_per_eV_per_atom_of_its_element": {"Pt 5d": 0.15, "In 5s": 0.052, "In 5p": 0.59, "Ga 4s": 0.052, "Ga 4p": 0.58}}, "ground_state": {"method": "r²SCAN", "program": "our DFT code", "energy_above_hull_meV_per_atom": 34, "magnetic_order": "none"}, "notes_on_the_results": {"notes": ["Within 1.5 eV of the Fermi level the density of states, per eV and atom and averaged over about 0.1 eV, is highest (0.49) at −0.40 eV. It stays above half of that from −2.18 to +0.13 eV, which reaches beyond those 1.5 eV. Within 1.5 eV of the Fermi level it is lowest (0.15) at +0.85 eV."]}, "run_times": {"this_property": ["Our DFT code, r²SCAN single point with density of states (8 atoms, 324 k-points, 2,312-point k-mesh for the density of states): 54 s on 4 vCPUs (AMD EPYC)."]}}